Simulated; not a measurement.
{"formula": "Cs2U2S5", "space_group": "Cmce", "property": "magnetic ordering temperature, exchange couplings and magnons", "method": {"name": "r²SCAN+rVV10 fit to collinear orders' energies, with a classical Monte Carlo", "program": "The DFT code and UppASD 6.0.2", "known_error": "Our tests had too few crystals with such spins to give its error."}, "notes": ["These values belong to the calculated collinear order, which may well not be the real one, and another order would have others.", "The couplings are from the energies of collinear orders, with the relaxed crystal held. 21 runs were made, in cells of up to 36 atoms. The k-meshes have 18 to 36 points.", "The Curie–Weiss temperature is much rougher than an ordering temperature, and can have the wrong sign where couplings compete.", "With the same couplings, quantum spins S would have mean-field and Curie–Weiss temperatures (S + 1)/S times as large as these classical ones.", "The remaining notes are on the crystal's structure and ground state.", "A partly filled 5f shell has several states in r²SCAN, and a calculation can end in one that is up to 0.1 eV per atom above the lowest, with another gap and another ranking of the magnetic orders.", "The ground state's moments on uranium are the spins alone, without the orbital moments that spin–orbit coupling brings. The real moments on uranium, and their order, may be quite different, or they may vanish.", "r²SCAN puts the filled 5f levels of uranium too high and the empty ones too low, so the real gap may be much wider than r²SCAN's.", "With spin–orbit coupling a gap in r²SCAN+rVV10 is usually too narrow, so it needn't be nearer the real one than the gap without.", "r²SCAN+rVV10 can choose the wrong magnetic order, or give one to a crystal that really has none."], "caution": "Some of these results are doubtful; see the notes after them.", "values": {"neel_temperature_K": null}, "structure": {"cell": {"a": 16.678, "b": 7.695, "c": 7.7}, "sites": [["Cs", "8d", 0.209, 0, 0], ["U", "8f", 0, 0.1641, 0.3361], ["S", "4a", 0, 0, 0], ["S", "16g", 0.1021, 0.1434, 0.6433]], "relaxed_in": "r²SCAN+rVV10", "starting_structure": "a calculated one from the Alexandria database"}, "ground_state": {"method": "r²SCAN+rVV10", "program": "dft", "energy_above_hull_meV_per_atom": 0, "magnetic_order": "antiferromagnetic"}, "notes_on_the_results": {"notes": ["The fit is too poor for any of the figures below to be given as a value. Such a misfit comes from couplings of more than two spins, from orbitals that are filled differently in different orders, or from longer couplings than could be fitted.", "They are fitted to E = −Σ J e·e over pairs of unit vectors, so a positive J favours parallel spins. There are 8 couplings, out to 8.4 Å, which take in those of longer bonds. Of the couplings, 5 are too small to tell from none, and taken as none. The fit has no separate term for one bond within that reach, at 7.45 Å, so its coupling is either missing or taken in by others. The fit misses the energies by 12 meV per spin, where those energies span 54 meV per spin. The spins are U 2.0 μB, by the orders' net moments. Spin–orbit coupling is left out, and the functional describes the f moments of U badly, so what follows may be far from the truth.", "The chief couplings in meV, each with the first atom's number of such neighbours and how their spins lie: U–U −7.4 (2 at 4.07 Å, half opposed), +22.4 (1 at 7.32 Å, opposed), −9.9 (2 at 7.45 Å, half opposed).", "All of one atom's couplings add up to: U −22.4 meV. In such a sum each counts as positive where it favours this order. In the model, parallel spins lie 5.1 meV per spin below this order, with the structure held.", "Cooled in UppASD, the model ends in a spiral or canted state, 40 meV per spin below this order. In that state the U–U pairs at 7.32 Å that are opposed in this order have a mean cosine of +1.00, and the U–U pairs at 7.45 Å that are parallel in this order have a mean cosine of −1.00.", "In a classical Monte Carlo (UppASD) the cooled state orders at 121 K, against 221 K in mean field. That state isn't the collinear order that was calculated. In one direction its order has next to no stiffness, since its layers or chains are hardly coupled or since couplings cancel, and a lone layer or chain of such spins never quite orders. So the Monte Carlo's figure is only an estimate: the temperature at which the order spreads across the finite sample that was simulated, or across one of its layers. Whether and where the real crystal orders would depend on its anisotropy and on quantum fluctuations, which are left out. The Curie–Weiss temperature is −47 K for these classical spins.", "The remaining notes are on the crystal's structure and ground state.", "The ground state's band edges weren't searched for again with spin–orbit coupling, so its gap with that may be too wide."]}, "run_times": {"this_property": ["r²SCAN+rVV10 single point, 21 runs (spin-polarised): from 24 s (18 atoms, 36 k-points) to 89 s (36 atoms, 24 k-points) on 16 vCPUs, summing to 15 min.", "UppASD, classical Heisenberg Monte Carlo temperature scan with the model's ground state (8 spins and 20 couplings per cell, supercells of some thousands of spins): 2.0 min on 16 vCPUs (Intel Xeon).", "Together these used 4.5 vCPU-hours."]}}